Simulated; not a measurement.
{"formula": "K3LiSe2", "space_group": "Ibam", "property": "effective masses", "method": {"name": "r²SCAN+rVV10 without spin–orbit coupling or phonons, as the bare bands' conductivity masses, averaged over each edge's carriers at 300 K", "program": "The DFT code and BoltzTraP2 26.3.1", "known_error": "We have no test on bands as narrow as its holes', whose masses depend strongly on the functional, and whose real carriers often hop as small polarons, while in our tests the electrons' masses of 12 semiconductors were 8% off HSE06's."}, "notes": ["A carrier's mass is the harmonic mean over directions.", "The distance to the next band is the least at one k-point, among the states within 0.1 eV of the edge.", "Coordinates of k are in the reciprocal axes of the conventional cell.", "The remaining notes are on the crystal's structure and ground state.", "The gap in r²SCAN+rVV10 is typically 20 to 30% too narrow, by our tests."], "values": {"electron_mass_mₑ": 0.33, "electron_masses_by_direction_mₑ": {"along a": 0.3, "along b": 0.34, "along c": 0.36}, "electron_density_of_states_mass_mₑ": 0.32, "effective_density_of_conduction_states_at_300_K_per_cm3": 4.6e+18, "conduction_bottom_at": "Γ", "distance_to_the_next_conduction_band_eV": 1.24, "hole_mass_mₑ": 4.4, "hole_masses_by_direction_mₑ": {"along c": 1.7, "along a": 17, "along b": 27}, "hole_density_of_states_mass_mₑ": 9.8, "effective_density_of_valence_states_at_300_K_per_cm3": 7.7e+20, "valence_top_at": "zone-boundary point k = (0.5, 0.5, 0)", "distance_to_the_next_valence_band_eV": 0.0}, "structure": {"cell": {"a": 7.716, "b": 14.154, "c": 6.608}, "sites": [["K", "4a", 0, 0, 0.25], ["K", "8j", 0.1913, 0.3245, 0], ["Li", "4b", 0.5, 0, 0.25], ["Se", "8j", 0.2021, 0.6027, 0]], "relaxed_in": "r²SCAN+rVV10", "starting_structure": "a calculated one from the Alexandria database"}, "ground_state": {"method": "r²SCAN+rVV10", "program": "dft", "energy_above_hull_meV_per_atom": 59, "magnetic_order": "none"}, "run_times": {"this_property": ["r²SCAN+rVV10 single point with band energies, 6 runs (12 atoms, 32 k-points): from 7 s (bands at 32 k-points) to 63 s (bands at 320 k-points) on 16 vCPUs (Intel Xeon), summing to 2.6 min.", "r²SCAN+rVV10 single point with band energies (12 atoms, 32 k-points, bands at 1 k-point): 20 s on 4 vCPUs (Intel Xeon).", "BoltzTraP2, band interpolation and Boltzmann transport (12 atoms, 9 bands, 524 irreducible k-points): 11 s on 4 vCPUs (AMD EPYC).", "Together these used 43 vCPU-minutes."]}}